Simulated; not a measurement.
{"formula": "EuTmCuS3", "space_group": "Cmcm", "property": "lattice thermal conductivity", "of": {"temperature_K": 300}, "method": {"name": "harmonic phonons by finite displacements in r²SCAN", "program": "Our DFT code for the forces and phonopy 4.13 for the interpolation, with our own scripts for the force constants and sums", "known_error": "In our tests of r²SCAN, 11 of 136 crystals with a measured structure had an imaginary mode, and in 7 crystals whose lowest mode was at 20i to 73i cm⁻¹, VASP's lay within 9 cm⁻¹ of it."}, "notes": ["Wavevectors q are in the reciprocal axes of the conventional cell. After ≡ comes the shortest equivalent one.", "Our tests of these vibrations against measurement had no crystal with a partly filled 4f shell in the core.", "The remaining notes are on the crystal's structure and ground state.", "Tm is calculated as trivalent, with its 4f electrons held in the core, so their moment and levels are left out. Its PAW file is pslibrary's, regenerated with an added f projector that was set by agreement with VASP.", "r²SCAN can make the volume of a compound of divalent Eu 5% too small. Tm's empty 4f level may really lie below the conduction band, and narrow the gap.", "r²SCAN puts europium's filled 4f states too high, so the real gap may be much wider than r²SCAN's.", "r²SCAN can choose the wrong magnetic order, or give one to a crystal that really has none."], "caution": "Some of these results are doubtful; see the notes after them.", "structure": {"cell": {"a": 3.875, "b": 12.784, "c": 10.035}, "sites": [["Eu", "4c", 0, 0.2502, 0.25], ["Tm", "4a", 0, 0, 0], ["Cu", "4c", 0, 0.5265, 0.25], ["S", "4c", 0, 0.9222, 0.25], ["S", "8f", 0, 0.3627, 0.568]], "relaxed_in": "r²SCAN", "starting_structure": "a calculated one from the Materials Project"}, "values": {"conductivity_W_per_m_K": null}, "ground_state": {"method": "r²SCAN", "program": "our DFT code", "energy_above_hull_meV_per_atom": 0, "magnetic_order_without_the_4f_moments_of_Tm": "ferromagnetic", "kind_of_order_is_decided_in_this_method": false}, "notes_on_the_results": {"notes": ["No conductivity was calculated, since the Boltzmann equation needs every phonon to be real.", "With so small a gap the electrons are smeared by 0.15 eV, as a metal's are, which can put some of them across it.", "There are imaginary modes at 1 of the 6 wavevectors that were calculated. The lowest calculated mode is 21i cm⁻¹ at the zone-boundary point q = (1, 0, 0) ≡ (0, 1, 0). It has 45% of its kinetic energy on Eu, 31% on Tm and 17% on S, and moves the atoms mostly along c. Eu moves furthest. So the crystal would probably distort at 0 K, unless zero-point motion prevents it. Heat can make such a structure stable, which harmonic phonons can't show.", "The remaining notes are on the crystal's structure and ground state.", "The magnetic order is undecided, since the lowest states are too close to rank with confidence."]}, "run_times": {"this_property": ["Our DFT code, r²SCAN single point, 71 runs (spin-polarised): from 26 s (12 atoms, 320 k-points) to 6.3 min (24 atoms, 384 k-points) on 16 vCPUs (AMD EPYC), summing to 3.2 h.", "phonopy, phonon spectrum and thermal properties from given force constants (12 atoms): 2 s on 4 vCPUs (AMD EPYC).", "phonopy, phonon density of states from given force constants (12 atoms): 2 s on 4 vCPUs (AMD EPYC).", "Together these used 51 vCPU-hours."]}}